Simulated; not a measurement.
{"formula": "Ta2Ru3Ga", "space_group": "Cmmm", "property": "relaxed structure and formation energy", "method": {"name": "r²SCAN", "program": "dft", "known_error": "On alloys and other crystals with few anions or none in our tests, it missed measured formation enthalpies by 0.05 eV per atom and volumes by 1.5% on average. Its competing phases and elements may have used any of our builds. Put on one zero, their energies agreed within 0.13 meV per atom in nine of ten, but about one magnetic run in fifty ended in another state."}, "notes": ["A learned potential took the relaxation's first steps, and DFT finished it. No distortion of lower symmetry was looked for, except any that an order of spins or orbitals brings, so the crystal may be unstable against one.", "The values with spin–orbit coupling rest on a further run, with no atom moved. All the others leave it out.", "The hull is built from a list of measured and predicted phases of these elements, in the same method. Most of those were relaxed by a learned potential and then loosely by DFT, which in a few left the potential's cell as it was.", "In our tests the cohesive energies of 22 transition metals missed by 0.4 eV per atom on average, and a compound carries its elements' errors in proportion.", "The states at the Fermi level are averaged over about 0.1 eV.", "A label such as Ru1 counts that element's sites, in the structure's order.", "The formation energy is relative to bcc Ta, hcp Ru and α-Ga.", "Our list of phases has no other structure of this formula, so none was compared."], "values": {"formation_energy_eV_per_atom": -0.482, "energy_above_hull_meV_per_atom": 98, "cohesive_energy_eV_per_atom": 6.76, "band_gap_eV": 0.0, "states_at_fermi_level_per_eV_per_atom": 0.57, "unenhanced_sommerfeld_coefficient_mJ_per_K2_per_mol_of_atoms": 1.35, "density_g_per_cm3": 13.58, "volume_Å3_per_atom": 14.97, "magnetic_order": "none", "formation_energy_with_spin_orbit_eV_per_atom": -0.489, "band_gap_with_spin_orbit_eV": 0.0, "states_at_fermi_level_with_spin_orbit_per_eV_per_atom": 0.56, "dimensions_of_bonding": 3, "is_polar": false, "nearest_neighbours_Å": {"Ta–Ru": 2.66, "Ru–Ga": 2.69}, "neighbours": {"Ta": "8 Ru (2 at 2.66, 4 at 2.69 and 2 at 2.73 Å), 2 Ga at 3.04 Å and 4 Ta (2 at 3.12 and 2 at 3.19 Å)", "Ru1": "4 Ta at 2.66 Å, 4 Ga at 2.69 Å and 6 Ru (4 at 3.06 and 2 at 3.19 Å)", "Ru2": "6 Ta (4 at 2.69 and 2 at 2.73 Å), 2 Ga at 2.69 Å and 6 Ru (2 at 3.06, 2 at 3.07 and 2 at 3.19 Å)", "Ga": "8 Ru at 2.69 Å and 4 Ta at 3.04 Å"}, "shortest_distances_of_other_pairs_Å": {"Ga–Ga": 3.19}, "lowest_mixture_of_other_formulas": [{"formula": "Ru2TaGa", "space_group": "Fm-3m", "share_of_atoms": 0.667, "formation_energy_eV_per_atom": -0.656, "structure_is_from": "the Materials Project"}, {"formula": "TaRu", "space_group": "P2/m", "share_of_atoms": 0.333, "formation_energy_eV_per_atom": -0.429, "structure_is_from": "our own calculations"}], "energy_above_that_mixture_meV_per_atom": 98}, "structure": {"cell": {"a": 4.327, "b": 13.018, "c": 3.19}, "sites": [["Ta", "4i", 0, 0.3365, 0], ["Ru", "2c", 0.5, 0, 0.5], ["Ru", "4j", 0, 0.1663, 0.5], ["Ga", "2a", 0, 0, 0]], "relaxed_in": "r²SCAN", "before_relaxation": {"source": "a calculated one from the Alexandria database", "space_group": "Cmmm", "cell": {"a": 4.357, "b": 13.106, "c": 3.222}, "sites": [["Ta", "4i", 0, 0.3364, 0], ["Ru", "2c", 0.5, 0, 0.5], ["Ru", "4j", 0, 0.1666, 0.5], ["Ga", "2a", 0, 0, 0]]}}, "notes_on_the_results": {"notes": ["No lower state came from starting with parallel or opposed spins."]}, "run_times": {"relaxation_and_ground_state": ["The learned potential PET-MAD, first guess at the structure, which DFT may not use (6 atoms): 13 s on 4 vCPUs (AMD EPYC).", "r²SCAN single point, 12 runs: from 7 s (6 atoms, 336 k-points, light settings) to 38 s (12 atoms, 192 k-points, spin-polarised, light settings) on 4 vCPUs (Intel Xeon), summing to 4.0 min.", "r²SCAN relaxation (6 atoms, 384 k-points, 5 steps): 21 s on 4 vCPUs (Intel Xeon).", "r²SCAN relaxation (6 atoms, 972 k-points, 7 steps): 14 s on 16 vCPUs (Intel Xeon).", "r²SCAN single point with band energies (6 atoms, 480 k-points, bands at 382 k-points): 7 s on 16 vCPUs (Intel Xeon).", "r²SCAN single point with density of states (6 atoms, 256 k-points, 2,048-point k-mesh for the density of states): 15 s on 4 vCPUs (Intel Xeon).", "r²SCAN+SOC single point with density of states (6 atoms, 256 k-points, 2,048-point k-mesh for the density of states): 17 s on 16 vCPUs (Intel Xeon).", "Together these used 30 vCPU-minutes."]}}